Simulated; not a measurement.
{"fragment": "H2O", "formula": "H2O", "face": "Pt(111)", "about": "Part of a network of reactions for the thermal atomic layer deposition of Pt on itself. The slab was cut from the crystal at rev-vdW-DF2's lattice (a = 3.954 Å), and is 6.8 Å thick, with its lowest 50% of atoms held. In rev-vdW-DF2's tests of this slab with Cl, CO and an adatom, a finer k-mesh than the energies' moved an energy of adsorption by up to 0.02 eV (1.5%), a wider cell (where the site was the same) by 0.03 eV (1.7%), and more held layers by 0.04 eV (2.7%), where the percentages are of those energies' mean size.", "method": "Plane-wave PAW DFT. rev-vdW-DF2 made the structures and vibrations, from starts that learned potentials proposed, and r²SCAN+rVV10, optB88-vdW and RPBE are single points on those structures. optB88-vdW is close kin to rev-vdW-DF2, so their agreement shows little, and RPBE has no dispersion, so it binds large fragments too weakly. A star marks what is adsorbed. Each fragment is alone in its cell on a clean face, where a film that grows is crowded and rough. Energies are electronic, with no zero-point energy unless they say so. The slab is Pt76, with its lowest 38 atoms held, in a cell of 1.29 nm² by 22.5 Å, with a dipole correction. Its k-mesh is 2×2 shifted for structures and 3×3 shifted for energies, which are extrapolated from a Gaussian smearing of 0.2 eV. Each energy had a search for lower electronic states. rev-vdW-DF2's also tested for a magnet, and the other methods have spin only where it found one. Free molecules and solids were relaxed in rev-vdW-DF2 too, in cells and meshes of their own, and each method has one cutoff for them and the slab. Atoms count as bonded within 1.22 times the sum of their covalent radii plus 0.1 Å, and hollows of different stacking aren't told apart. Wavenumbers are with the slab held still, so by the reduced mass the stretch of a bond to one of its atoms is too low, by up to about half where that atom is much the lighter.", "search": "The learned potential PET-MAD relaxed 32 starts, which were made by docking it at random sites. It then tried 16 changes to the lowest. Another learned potential relaxed 96 more starts. DFT relaxed 1 of the proposed structures.", "known_errors": ["Against 9 binding energies of H, O and small molecules on Ru, Rh and Ir, derived from measurements, the mean absolute error was 0.33 eV (29% of the mean size) in rev-vdW-DF2, 0.49 (43%) in r²SCAN+rVV10, 0.33 (29%) in optB88-vdW and 0.29 (25%) in RPBE. In rev-vdW-DF2, all of them were too strong. RPBE's error is mostly that of NH₃ and two alkanes, which it binds too weakly or not at all. In rev-vdW-DF2, 7 differences between them of over 0.2 eV (0.61 on average) were 25% off, and 100% had the right sign. So rev-vdW-DF2 missed our pass mark (0.2 eV and 25%, with differences under 50% off and 85% right in sign). Trends between faces are barely tested. No measured case had a halogen, a precursor or a large ligand, or was on Mo or a compound.", "A random 75 early fragments were searched again, about three times as hard and from another seed. In rev-vdW-DF2 that found a state over 0.1 eV lower (3% of a mean formation energy) in 6 of them, by at most 0.8 eV. The larger ones among them had had about 50 to 65 starts on PET-MAD, where later ones have 112."], "adsorption_energy_eV": {"reaction": "H2O(g) → H2O*", "rev-vdW-DF2": -0.4, "r²SCAN+rVV10": -0.54, "optB88-vdW": -0.41, "RPBE": 0.01, "range": "0.55 eV, 162% of their mean size (0.14 eV without RPBE)", "signs": "too near zero to tell"}, "desorption": {"about": "Whole, by detailed balance with an ideal gas, assuming that every collision sticks with no barrier, on 15 sites a nm². It may react sooner. The adsorbate's atoms vibrate harmonically on a rigid slab, with imaginary modes and those under 50 cm⁻¹ raised to that, which understates the entropy of what is loosely bound.", "°C": [200, 300, 400], "rev-vdW-DF2_zero_point_change_on_adsorbing_eV": 0.07, "free_energy_of_adsorption_at_10_Pa_eV": {"rev-vdW-DF2": [0.63, 0.83, 1.02], "r²SCAN+rVV10": [0.49, 0.69, 0.88], "optB88-vdW": [0.62, 0.82, 1.02]}, "log10_rate_constant_per_s": {"rev-vdW-DF2": [11.0, 11.5, 11.9], "r²SCAN+rVV10": [9.5, 10.3, 10.8], "optB88-vdW": [10.9, 11.5, 11.8], "range": [1.5, 1.2, 1.1]}, "unbound_at_this_structure_or_too_weakly_bound_for_a_rate_in": ["RPBE"]}, "in_rev-vdW-DF2": {"bonded": "O to 1 Pt", "bonds_to_the_slab_Å": {"O1–Pt(s)": [2.37]}, "own_bonds_Å": {"O1–H2": 0.98, "O1–H3": 0.98}, "bader_charge_e": 0.1, "bader_charges_e": {"O1": -1.04, "H2": 0.57, "H3": 0.57}, "work_function_eV": {"clean": 5.95, "with_it": 5.51}, "d_band_centre_of_the_bonded_atoms_when_clean_eV": -2.18, "largest_move_of_a_slab_atom_Å": 0.04, "wavenumbers_cm-1": "44 79 91 177 517 531 1556 3555 3655", "structure_Å": "O1 0.00 0.00 2.40; H2 0.86 0.45 2.56; H3 0.18 -0.95 2.54; Pt(s) -0.10 0.07 0.03"}, "run_times": ["a search for a fragment's poses with the learned potential PET-MAD (79 atoms): 161 s on 16 vCPUs (Intel Xeon).", "relaxations with a learned potential, and not DFT (79 atoms): 9 s on one shared H100.", "rev-vdW-DF2 relaxation of a slab, 2 runs (76 to 79 atoms): 85 to 373 s each on 16 vCPUs (Intel Xeon).", "rev-vdW-DF2 single point on a slab, with a search for lower electronic states, 3 runs (76 to 79 atoms): 46 to 883 s each on 16 vCPUs (AMD EPYC, Intel Xeon).", "r²SCAN+rVV10 single point on a slab, with a search for lower electronic states, 2 runs (76 to 79 atoms): 195 to 208 s each on 16 vCPUs (AMD EPYC).", "optB88-vdW single point on a slab, with a search for lower electronic states, 2 runs (76 to 79 atoms): 71 to 219 s each on 16 vCPUs (AMD EPYC, Intel Xeon).", "RPBE single point on a slab, with a search for lower electronic states, 2 runs (76 to 79 atoms): 78 to 170 s each on 16 vCPUs (AMD EPYC, Intel Xeon).", "rev-vdW-DF2 force constants of an adsorbate by finite differences in the DFT code (79 atoms): 763 s on 16 vCPUs (Intel Xeon)."]}